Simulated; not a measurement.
{"formula": "Ba2Mn3As2O2", "space_group": "I4/mmm", "property": "relaxed structure and formation energy", "method": {"name": "r²SCAN", "program": "dft", "known_error": "On magnetic metals in our tests, it missed measured formation enthalpies by 0.08 eV per atom and volumes by 2% on average. Its competing phases and elements may have used one too. Put on one zero, their energies agreed within 0.13 meV per atom in nine of ten, but about one magnetic run in fifty ended in another state."}, "notes": ["A learned potential took the relaxation's first steps, and DFT finished it. No distortion of lower symmetry was looked for, except any that an order of spins or orbitals brings, so the crystal may be unstable against one.", "The hull is built from a list of measured and predicted phases of these elements, in the same method. Most of those were relaxed by a learned potential and then loosely by DFT, which in a few left the potential's cell as it was.", "In our tests the cohesive energies of 22 transition metals missed by 0.4 eV per atom on average, and a compound carries its elements' errors in proportion.", "The states at the Fermi level are averaged over about 0.1 eV.", "A label such as Mn1 counts that element's sites, in the structure's order.", "Our list of phases has no other structure of this formula, so none was compared.", "r²SCAN can give a metal moments that are too large, or that the real one lacks, and can choose the wrong order.", "r²SCAN's large moments on Mn made several metals' volumes over 5% too large in our tests."], "caution": "Some of these results are doubtful; see the notes after them.", "values": {"formation_energy_eV_per_atom": -1.639, "energy_above_hull_meV_per_atom": 0, "cohesive_energy_eV_per_atom": 4.44, "band_gap_eV": 0.0, "states_at_fermi_level_per_eV_per_atom": 0.21, "unenhanced_sommerfeld_coefficient_mJ_per_K2_per_mol_of_atoms": 0.48, "density_g_per_cm3": 5.82, "volume_Å3_per_atom": 19.68, "magnetic_order": "antiferromagnetic", "kind_of_order_is_decided_in_this_method": true, "net_moment_μB_per_formula_unit": 0.0, "dimensions_of_bonding": 3, "is_polar": false, "nearest_neighbours_Å": {"Mn–O": 2.11, "Mn–As": 2.57, "Ba–O": 2.76}, "neighbours": {"Ba": "4 O at 2.76 Å, 4 As at 3.45 Å and 4 Mn at 3.47 Å [BaO₄As₄ square antiprism]", "Mn1": "4 O at 2.11 Å [MnO₄ square]", "Mn2": "4 As at 2.57 Å and 4 Mn at 2.98 Å [MnAs₄ tetrahedron]", "As": "4 Mn at 2.57 Å and 4 Ba at 3.45 Å", "O": "2 Mn at 2.11 Å (180° apart) and 4 Ba at 2.76 Å"}, "shortest_distances_of_other_pairs_Å": {"Ba–Ba": 3.55}, "lowest_mixture_of_other_formulas": [{"formula": "BaMn2As2", "space_group": "I4/mmm", "share_of_atoms": 0.556, "formation_energy_eV_per_atom": -0.992, "structure_is_from": "the Materials Project"}, {"formula": "BaMnO2", "space_group": "P3_121", "share_of_atoms": 0.444, "formation_energy_eV_per_atom": -2.427, "structure_is_by_analogy": true}], "energy_above_that_mixture_meV_per_atom": -10}, "structure": {"cell": {"a": 4.213, "c": 19.961}, "sites": [["Ba", "4e", 0, 0, 0.411], ["Mn", "2a", 0, 0, 0], ["Mn", "4d", 0, 0.5, 0.25], ["As", "4e", 0, 0, 0.1766], ["O", "4c", 0, 0.5, 0]], "relaxed_in": "r²SCAN", "before_relaxation": {"source": "a calculated one from the Materials Project", "space_group": "I4/mmm", "cell": {"a": 4.359, "c": 20.283}, "sites": [["Ba", "4e", 0, 0, 0.4127], ["Mn", "2a", 0, 0, 0], ["Mn", "4d", 0, 0.5, 0.25], ["As", "4e", 0, 0, 0.1716], ["O", "4c", 0, 0.5, 0]]}}, "notes_on_the_results": {"notes": ["Through its 4 As and 4 O, Ba shares faces with 5 Ba, edges with 8 Mn, and corners with 8 Ba and 8 Mn. Through its 4 O, Mn1 shares edges with 8 Ba, and corners with 4 Mn (Mn–O–Mn 180°). Through its 4 As, Mn2 shares edges with 4 Ba and 4 Mn, and corners with 8 Ba and 4 Mn (Mn–As–Mn 110°).", "The formation energy is relative to bcc Ba, antiferromagnetic δ-Mn (lower in r²SCAN than its usual form), black As (not its usual form) and O₂ molecules.", "The relaxed crystal is itself among the listed phases, one from the Materials Project, and the Materials Project or the COD lists a sample in its space group.", "In its magnetic order, a distortion shifts atoms by up to 0.01 Å, which is averaged out in the structure that is given.", "It has no gap, as the valence and conduction bands overlap, by at least 0.33 eV."]}, "run_times": {"relaxation_and_ground_state": ["r²SCAN single point, 5 runs (9 atoms, spin-polarised): from 11 s (64 k-points) to 24 s (392 k-points, light settings) on 4 vCPUs (Intel Xeon), summing to 81 s.", "r²SCAN single point, 8 runs (spin-polarised): from 8 s (9 atoms, 576 k-points) to 19 s (18 atoms, 128 k-points, light settings) on 16 vCPUs, summing to 1.8 min.", "r²SCAN relaxation, 2 runs (spin-polarised, 6 steps): 9 s (9 atoms, 243 k-points) and 39 s (18 atoms, 100 k-points) on 16 vCPUs (AMD EPYC).", "r²SCAN single point with band energies, 3 runs (18 atoms, 252 k-points, spin-polarised): from 14 s (bands at 10 k-points) to 37 s (bands at 156 k-points) on 16 vCPUs (AMD EPYC), summing to 73 s.", "Together these used 66 vCPU-minutes."]}}